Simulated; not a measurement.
{"formula": "Ca2LaMoO6", "space_group": "P2_1/c", "property": "effective masses", "method": {"name": "r²SCAN+U without spin–orbit coupling or phonons, as the bare bands' conductivity masses, averaged over each edge's carriers at 300 K", "program": "The DFT code and BoltzTraP2 26.3.1", "known_error": "We have no test on magnets, whose masses depend strongly on the functional and the U."}, "notes": ["A carrier's mass is the harmonic mean over directions.", "The distance to the next band is the least at one k-point, among the states within 0.1 eV of the edge.", "A density-of-states mass is that of one band with both spins which would hold as many carriers.", "The moments are held in their order, which a real crystal may have lost at 300 K. Another order, even of nearly the same energy, can halve or double a heavy mass.", "These masses can depend strongly on the U, and with the same U two codes differed by a quarter in one of our tests. Real carriers in such a crystal may hop as small polarons, which are left out.", "Coordinates of k are in the reciprocal axes of the conventional cell.", "The remaining notes are on the crystal's structure and ground state.", "The gap in r²SCAN+U may be too narrow, but a U on Mo or W can also open a gap in a crystal that is really a metal.", "r²SCAN+U can choose the wrong magnetic order, or give one to a crystal that really has none.", "A U can give moments to a compound with one d electron that really has none, as it does the metal SrVO₃, and VO₂, whose ions really pair."], "caution": "The crystal's structure or ground state is in some doubt; see the notes after the results.", "structure": {"cell": {"a": 5.608, "b": 5.982, "c": 9.962, "beta": 124.36}, "sites": [["Ca", "4e", 0.2282, 0.0523, 0.7378], ["La", "2a", 0, 0, 0], ["Mo", "2d", 0.5, 0, 0.5], ["O", "4e", 0.1694, 0.1598, 0.4568], ["O", "4e", 0.2492, 0.7198, 0.4148], ["O", "4e", 0.3999, 0.077, 0.2755]], "relaxed_in": "r²SCAN+U (U = 2.7 eV on Mo)", "starting_structure": "a calculated one from the Alexandria database"}, "values": {"electron_mass_mₑ": 1.3, "electron_masses_by_direction_mₑ": {"along b": 0.96, "along a": 0.98, "normal to the ab plane": 4.0}, "electron_density_of_states_mass_mₑ": 0.9, "effective_density_of_conduction_states_at_300_K_per_cm3": 2.1e+19, "conduction_bottom_at": "Γ", "distance_to_the_next_conduction_band_of_its_spin_eV": 0.05, "distance_to_the_conduction_bottom_of_the_other_spin_eV": 0.56, "hole_mass_mₑ": 2.7, "hole_masses_by_direction_mₑ": {"at 13° from c": 2.2, "along b": 2.3, "at 13° from the normal to the bc plane": 4.8}, "hole_density_of_states_mass_mₑ": 1.7, "effective_density_of_valence_states_at_300_K_per_cm3": 5.8e+19, "valence_top_at": "zone-boundary point k = (0.5, 0, −1)", "distance_to_the_next_valence_band_of_its_spin_eV": 0.06, "distance_to_the_valence_top_of_the_other_spin_eV": 1.6}, "ground_state": {"method": "r²SCAN+U", "program": "dft", "energy_above_hull_meV_per_atom": 85, "magnetic_order": "ferromagnetic", "kind_of_order_is_decided_in_this_method": false}, "notes_on_the_results": {"notes": ["The remaining notes are on the crystal's structure and ground state.", "The magnetic order is undecided, since the lowest states are too close to rank with confidence.", "The gap depends on the order: in r²SCAN+U and on the same k-points, another state, with opposed spins and no net moment, has a gap that is 0.37 eV wider."]}, "run_times": {"this_property": ["r²SCAN+U single point with band energies, 5 runs (20 atoms, 160 k-points, spin-polarised): from 54 s (bands at 295 k-points) to 1.8 min (bands at 264 k-points) on 16 vCPUs, summing to 6.8 min.", "BoltzTraP2, band interpolation and Boltzmann transport (20 atoms, 6 bands, 582 irreducible k-points): 5 s on 4 vCPUs (AMD EPYC).", "Together these used 1.8 vCPU-hours."]}}